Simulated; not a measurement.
{"formula": "Nb6O", "space_group": "C2/m", "property": "electric field gradients and quadrupole couplings", "method": {"name": "r²SCAN", "program": "dft", "known_error": "In our tests on 74 crystals, 83 quadrupole couplings of various elements lay typically 10% from the measured ones, and within 25% four times in five, though small ones can be far off."}, "notes": ["The gradients are for atoms at rest. Vzz is the tensor's principal value of largest size. A coupling is the size of eQVzz/h, for the isotope's tabulated quadrupole moment Q (Stone, IAEA, INDC(NDS)-0833, 2021). A site's number counts its element's sites in the structure's order."], "caution": "Some of these results are doubtful; see the notes after them.", "values": {"sites": {"Nb1": {"Vzz_1e21_V_per_m2": -5.83, "asymmetry": 0.09, "Vzz_axis": "towards a neighbouring O", "isotope": "93Nb", "quadrupole_coupling_size_MHz": 45.1, "highest_NQR_line_MHz": 7.51}, "Nb2": {"Vzz_1e21_V_per_m2": -3.34, "asymmetry": 0.79, "Vzz_axis": "at 80° to its shortest bond (to O)", "isotope": "93Nb", "quadrupole_coupling_size_MHz": 25.8, "highest_NQR_line_MHz": 4.08}, "O": {"Vzz_1e21_V_per_m2": -2.66, "asymmetry": 0.33, "isotope": "17O", "quadrupole_coupling_size_MHz": 1.65, "highest_NQR_line_MHz": 0.484}}}, "structure": {"cell": {"a": 4.896, "b": 9.68, "c": 4.883, "beta": 96.1}, "sites": [["Nb", "4i", 0.2865, 0, 0.7164], ["Nb", "8j", 0.2416, 0.1653, 0.2432], ["O", "2a", 0, 0, 0]], "relaxed_in": "r²SCAN", "starting_structure": "a guess, made by putting other elements into another crystal's structure, and relaxing or resizing it with learned potentials"}, "ground_state": {"method": "r²SCAN", "program": "dft", "energy_above_hull_meV_per_atom": 12, "magnetic_order": "none"}, "notes_on_the_results": {"notes": ["By Löwdin's projections, Nb1's d orbitals hold 4.15 electrons, and dxy + dx²−y² − (dxz + dyz)/2 − dz² is +0.19, with z along the axis of Vzz; Nb2's d orbitals hold 4.26 electrons, and dxy + dx²−y² − (dxz + dyz)/2 − dz² is −0.15, with z along the axis of Vzz. These counts move charge from anions to cations, so they compare only between sites with like neighbours, and to about 0.03 electron. A positive imbalance makes Vzz more positive, but uneven p orbitals, which aren't counted, often outweigh it.", "At O, a coarser mesh of k-points may change the gradient by up to a quarter, or by 0.04 × 10²¹ V/m² where it is small."]}, "run_times": {"this_property": ["r²SCAN single point with electric field gradients, 2 runs (7 atoms): 14 s (1,600 k-points) and 23 s (3,744 k-points) on 16 vCPUs (AMD EPYC).", "r²SCAN single point (7 atoms, 750 k-points): 23 s on 4 vCPUs (AMD EPYC).", "Together these used 11 vCPU-minutes."]}}